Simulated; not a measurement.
{"formula": "SrNi3Ir2", "space_group": "Cmcm", "property": "electric field gradients and quadrupole couplings", "method": {"name": "r²SCAN", "program": "our DFT code", "known_error": "These runs use our DFT code's usual PAW data, as the ground state did."}, "notes": ["The gradients are for atoms at rest. Vzz is the tensor's principal value of largest size. A coupling is the size of eQVzz/h, for the isotope's tabulated quadrupole moment Q (Stone, IAEA, INDC(NDS)-0833, 2021). A site's number counts its element's sites in the structure's order.", "Spin–orbit coupling is left out, which can move the gradients at and beside Ir. In our tests it moved some heavy elements' by next to nothing, and Bi's in Bi₂Se₃ by over half.", "The gradients are those of the magnetic state, whose order, uneven filling of the orbitals or slight distortion can give a site a gradient or an asymmetry that the structure's symmetry forbids. Where it makes a site's atoms differ, the largest is given. An NQR line leaves out the hyperfine field of that order, which would split it.", "The remaining notes are on the crystal's structure and ground state.", "r²SCAN can give a metal moments that are too large, or that the real one lacks, and can choose the wrong order."], "caution": "Some of these results are doubtful; see the notes after them.", "structure": {"cell": {"a": 9.818, "b": 8.073, "c": 5.1}, "sites": [["Sr", "4c", 0, 0.1811, 0.25], ["Ni", "4c", 0, 0.5765, 0.25], ["Ni", "8g", 0.1993, 0.7677, 0.25], ["Ir", "8e", 0.2927, 0, 0]], "relaxed_in": "r²SCAN", "starting_structure": "a calculated one from the Alexandria database"}, "values": {"sites": {"Sr": {"Vzz_1e21_V_per_m2": -6.44, "asymmetry": 0.16, "isotope": "87Sr", "quadrupole_coupling_size_MHz": 47.5, "highest_NQR_line_MHz": 7.9}, "Ni1": {"Vzz_1e21_V_per_m2": 1.5, "asymmetry": 0.79, "isotope": "61Ni", "quadrupole_coupling_size_MHz": 5.88, "highest_NQR_line_MHz": 3.23}, "Ni2": {"Vzz_1e21_V_per_m2": 1.42, "asymmetry": 0.16, "isotope": "61Ni", "quadrupole_coupling_size_MHz": 5.55, "highest_NQR_line_MHz": 2.79}, "Ir": {"Vzz_1e21_V_per_m2": -12.1, "asymmetry": 0.64, "Vzz_axis": "at 84° to its shortest bond (to Ni)", "isotope": "191Ir", "quadrupole_coupling_size_MHz": 239, "highest_NQR_line_MHz": 127}}}, "ground_state": {"method": "r²SCAN", "program": "our DFT code", "energy_above_hull_meV_per_atom": 86, "magnetic_order": "ferromagnetic"}, "notes_on_the_results": {"notes": ["By Löwdin's projections in our DFT code, Ir's d orbitals hold 8.03 electrons, and dxy + dx²−y² − (dxz + dyz)/2 − dz² is +0.11, with z along the axis of Vzz. These counts move charge from anions to cations, so they compare only between sites with like neighbours, and to about 0.03 electron. A positive imbalance makes Vzz more positive, but uneven p orbitals, which aren't counted, often outweigh it.", "The gradient at Ir is less sure than the known error says.", "The gradient at Ni1 and Ni2 is less sure than the known error says. In our repeats of gradients over 0.3 × 10²¹ V/m² that passed our other checks, our DFT code's and VASP's sizes differed by over a quarter at 17 of 48 sites of Ni, against 4% of the sites of most other elements.", "At Sr, Ni1 and Ni2, a coarser mesh of k-points may change the gradient by up to a quarter, or by 0.04 × 10²¹ V/m² where it is small."]}, "run_times": {"this_property": ["Our DFT code, r²SCAN single point with electric field gradients (12 atoms, 896 k-points, spin-polarised): 3.3 min on 16 vCPUs (Intel Xeon).", "Our DFT code, r²SCAN single point with electric field gradients on a coarser k-mesh as a check (12 atoms, 448 k-points, spin-polarised): 5.3 min on 4 vCPUs (Intel Xeon).", "Our DFT code, r²SCAN single point (12 atoms, 448 k-points, spin-polarised): 89 s on 16 vCPUs (Intel Xeon).", "Together these used 98 vCPU-minutes."]}}